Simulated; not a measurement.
{"property": "binding energies and charge levels of a defect pair", "host": "zinc-blende GaAs", "formula": "GaAs", "space_group": "F-43m", "defect": "In on a site of Ga next to O on a site of As", "symbol": "In_Ga–O_As", "method": "The defects' values and the gaps are calculated by DFT, and not measured. The main ones are the hybrid HSE06's, with r²SCAN's beside them where those were obtained. The program is the DFT code, a plane-wave PAW code, at 420 eV, with one mean-value k-point in each supercell. In every functional the cell is held at r²SCAN's lattice, and the host's sites and the distances between them are r²SCAN's. At each charge r²SCAN relaxed many starts in the small cell (sites, bonds made or broken, spins and random moves), and the best of those in the main cell. HSE06 then relaxed the best few at the charges that might be stable, with further starts where a carrier might settle on one atom. In the main cell the lowest states' energies add r²SCAN's change from that k-point to a 2×2×2 mesh. Charged cells have Kumagai and Oba's correction (Phys. Rev. B 89, 195205), by our own code, with the static permittivity. Band edges are the perfect crystal's in the same functional, a hybrid's from a coarse mesh plus r²SCAN's change to a fine one, and they aren't shifted to the measured gap. As a check of the size, r²SCAN's lowest structures were relaxed again in the large cell. There is no spin–orbit coupling, dispersion term or vibrational energy. Each run's spin is collinear and fixed. Open shells with no net spin were tried only on dangling bonds in a covalent crystal, or where some moments had turned over by themselves. Holes on separate anions were mostly tried only with parallel spins, so their net spin is undecided.", "known_error": "Against 60 measured levels of pairs, most of them in Si and none a deep one in an oxide, this method's HSE06 missed by 0.09 eV on average and by at most 0.42, so close levels or spins may be in the wrong order, and 14 of the 60 came out metastable or at or beyond a band's edge. Against 18 measured binding energies HSE06 missed by 0.21 eV on average and by at most 0.74, nearly always binding too strongly. Other functionals' values weren't checked against measurements. Levels in wide-gap oxides and nitrides are probably less sure, since they move with the share of exact exchange. The large cell moved about 95% of r²SCAN's levels and bindings by 0.09 eV or less, though it tends to move a layered host's further. Searching 61 defects again, with three times the random moves, found a lower state in HSE06 for 5 of them, by 0.2 to 0.5 eV, and at 7 of 183 stable charges.", "definitions": "The two parts are nearest neighbours of their kinds of site, and an interstitial lies beside its partner or on an atom beside it. A binding energy is the separate parts' energy less the pair's, so it's positive where they attract. At a fixed charge the parts share it in the cheapest way that their counted states allow, which may leave a hole (h⁺) or an electron (e⁻) to the crystal. At a given Fermi level each has its own stable charge, and electrons come and go at that level. A neutral defect is the lowest of its neutral state and its charged ones with their carriers given to the crystal, at the band's edge or self-trapped. Each charge has the lowest sites, shape and spin that were found for it, so a level may join states on unlike sites. Levels are thermodynamic. Stable charges, structures and unlabelled values are HSE06's. A level at or just beyond an edge is of a localised state, and may lie inside the real gap, above all where HSE06's is too narrow. Another functional's values are for the same charges, from its own valence band, and may lie outside its own gap. They're left out where no such state was obtained in it, or its lowest isn't counted. A state isn't counted if a carrier has over 30% of its weight spread on the far half of the atoms, so shallow, hydrogen-like levels are missing, and such a donor or acceptor shows as charged across the gap. Nor is one in which the host breaks down at an extreme charge, by joining its anions with more holes than the parts bring or by further atoms leaving their sites, though most that have a milder charge's shape do count, as do most pairs with v_O at +2. Such states weren't searched in full. A state's energy is its cell's less the perfect cell's, with its electrons exchanged at the valence band's top and no reservoir for its atoms. Its nearest atoms are in Å from its middle. An atom's moment is the spin in its share of the cell, which can be a neighbour's dangling bond's. A small v is a vacancy.", "notes_with_values_in_HSE06_unless_they_name_another_method": ["Some of these results are doubtful; see the notes after them."], "band_gap_eV": {"HSE06": 1.35, "r2SCAN": 0.96}, "binding_energies": {"at_fixed_charge": [{"reaction": "In_Ga(0) + O_As(+1) → In_Ga–O_As(+1)", "binding_eV": {"HSE06": 0.3, "r2SCAN": 0.34, "r2SCAN_in_the_large_cell": 0.33}}, {"reaction": "In_Ga(0) + O_As(-1) → In_Ga–O_As(-1)", "binding_eV": {"HSE06": 0.54, "r2SCAN": 0.58, "r2SCAN_in_the_large_cell": 0.57}}], "by_fermi_level_in_HSE06": [{"fermi_level": "the valence band's top", "reaction": "In_Ga(0) + O_As(+1) → In_Ga–O_As(+1)", "binding_eV": {"HSE06": 0.3}}, {"fermi_level": "mid-gap", "reaction": "In_Ga(0) + O_As(+1) → In_Ga–O_As(+1)", "binding_eV": {"HSE06": 0.3}}, {"fermi_level": "the conduction band's bottom", "reaction": "In_Ga(0) + O_As(-1) → In_Ga–O_As(-1)", "binding_eV": {"HSE06": 0.54}}], "between_neutral_defects_in_HSE06": {"binding_eV": {"HSE06": 0.34}, "with_their_carriers_in_the_crystal": []}, "further_apart_in_r2SCAN": {"charge": 1, "about": "Some pairings beyond nearest neighbours, on the nearest pair's kinds of site, each relaxed once at its spin, with no search. A negative energy means that it's bound more strongly.", "pairings": [{"sites_apart_Å": 4.7, "energy_above_the_nearest_pair_eV": {"r2SCAN": 0.34}}]}}, "stable_charges_in_HSE06": [1, -1], "charge_transition_levels": [{"transition": "(+1/-1)", "above_valence_band_eV": {"HSE06": 0.86, "r2SCAN": 0.61, "r2SCAN_in_the_large_cell": 0.6}, "below_conduction_band_in_HSE06_eV": 0.49}], "levels_of_metastable_charges_between": [{"transition": "(+1/0)", "above_valence_band_eV": {"HSE06": 1.0, "r2SCAN": 0.72}, "below_conduction_band_in_HSE06_eV": 0.35}, {"transition": "(0/-1)", "above_valence_band_eV": {"HSE06": 0.71, "r2SCAN": 0.49}, "below_conduction_band_in_HSE06_eV": 0.64}], "parts_alone": {"In_Ga": {"stable_charges_in_HSE06": [0], "charge_transition_levels": []}, "O_As": {"stable_charges_in_HSE06": [1, -1], "charge_transition_levels": [{"transition": "(+1/-1)", "above_valence_band_eV": {"HSE06": 0.97, "r2SCAN": 0.73, "r2SCAN_in_the_large_cell": 0.72}, "below_conduction_band_in_HSE06_eV": 0.38}], "levels_of_metastable_charges_between": [{"transition": "(+1/0)", "above_valence_band_eV": {"HSE06": 1.04, "r2SCAN": 0.76, "r2SCAN_in_the_large_cell": 0.76}, "below_conduction_band_in_HSE06_eV": 0.31}, {"transition": "(0/-1)", "above_valence_band_eV": {"HSE06": 0.9, "r2SCAN": 0.7, "r2SCAN_in_the_large_cell": 0.69}, "below_conduction_band_in_HSE06_eV": 0.44}]}}, "states": [{"method": "HSE06, with r²SCAN's change to the finer mesh in its energy", "charge": 1, "stable_for_fermi_levels_eV": [0.0, 0.86], "net_spin_μB": 0, "structure": "One In lies 0.30 Å from a 4-fold site of Ga, with 1 O at 2.23 Å and 3 As at 2.60 to 2.63 Å. One O lies 0.48 Å from a 4-fold site of As, with 2 Ga at 1.97 Å and 1 In at 2.23 Å. Those two atoms are 2.23 Å apart.", "energy_eV": {"HSE06": 2473.477}, "of_which_Kumagai_Oba_correction_eV": 0.06, "nearest_atoms": ["In -0.79 0.56 0.56", "O 0.79 -0.56 -0.56", "Ga 1.74 -1.90 0.52", "Ga 1.74 0.52 -1.90", "As 0.49 2.15 2.15", "As -2.43 -0.81 2.09", "As -2.44 2.09 -0.81", "Ga -1.30 -2.42 -2.42"], "next_state_found": {"method": "HSE06, with r²SCAN's change to the finer mesh in its energy", "higher_by_eV": {"HSE06": 0.13}, "net_spin_μB": 0, "structure": "One In lies on a 4-fold site of Ga, with 1 O at 2.46 Å and 3 As at 2.60 Å. One O lies on a 4-fold site of As, with 3 Ga at 2.12 to 2.13 Å and 1 In at 2.46 Å. Those two atoms are 2.46 Å apart."}}, {"method": "HSE06, with r²SCAN's change to the finer mesh in its energy", "charge": 0, "stable_for_fermi_levels_eV": null, "net_spin_μB": 1, "structure": "One O lies 0.61 Å from a 4-fold site of As, with 2 Ga at 1.94 to 1.95 Å and 1 In at 2.23 Å. One In lies 0.40 Å from a 4-fold site of Ga, with 1 O at 2.23 Å and 3 As at 2.64 Å. Those two atoms are 2.23 Å apart. Its largest moments, in μB, are 0.35 on Ga and 0.10 on O.", "energy_eV": {"HSE06": 2474.48}, "of_which_Kumagai_Oba_correction_eV": 0}, {"method": "HSE06, with r²SCAN's change to the finer mesh in its energy", "charge": -1, "stable_for_fermi_levels_eV": [0.86, 1.35], "net_spin_μB": 0, "structure": "One O lies 0.94 Å from a 4-fold site of As, with 2 Ga at 1.88 to 1.89 Å and 1 In at 2.29 Å. One In lies 0.89 Å from a 4-fold site of Ga, with 1 O at 2.29 Å, 3 As at 2.69 to 2.90 Å and 1 Ga at 2.78 Å. Those two atoms are 2.29 Å apart.", "energy_eV": {"HSE06": 2475.19}, "of_which_Kumagai_Oba_correction_eV": 0.11, "nearest_atoms": ["O 1.07 -0.29 -0.29", "In -1.07 0.29 0.29", "Ga 1.75 0.77 -1.69", "Ga 1.75 -1.70 0.77", "As -2.65 -0.56 2.29", "As -2.65 2.30 -0.56", "Ga -1.37 -1.66 -1.66", "As 0.13 2.16 2.15", "As 3.10 -0.46 2.37", "As 3.10 2.37 -0.47"], "next_state_found": {"method": "HSE06", "higher_by_eV": {"HSE06": 0.39}, "net_spin_μB": 0, "structure": "One Ga lies between the sites, with 1 O at 1.96 Å, 3 As at 2.56 to 3.21 Å and 1 Ga at 2.57 Å. One O lies 0.80 Å from a 4-fold site of As, with 2 Ga at 1.90 to 1.96 Å and 1 In at 2.16 Å. One In lies on a 4-fold site of Ga, with 1 O at 2.16 Å and 3 As at 2.58 to 2.65 Å. A 4-fold site of Ga is empty, 1.19 Å from the Ga, 2.52 Å from the O and 3.86 Å from the In."}}], "search": {"charges_tried": [-3, -2, -1, 0, 1, 2, 3], "r2SCAN_relaxations_in_the_small_cell": 336, "r2SCAN_relaxations_in_the_main_cell": 28, "HSE06_relaxations": 10}, "host_crystal": {"lattice": "relaxed in r²SCAN", "primitive_cell_Å": ["2.8335 -2.8335 0.0000", "-2.8335 0.0000 -2.8333", "2.8335 2.8335 0.0000"], "atoms_Å": ["Ga 0.0000 0.0000 0.0000", "As 1.4167 -1.4167 -1.4167"], "static_permittivity_in_r2SCAN_xx_yy_zz": [13.6, 13.6, 13.6], "supercells": {"small": {"atoms": 64, "nearest_image_Å": 11.3}, "main": {"atoms": 216, "nearest_image_Å": 17.0, "matrix": [[3, 6, 3], [3, 0, 3], [3, 0, -3]], "k_point": [0.23, -0.23, -0.25]}, "large": {"atoms": 440, "nearest_image_Å": 23.7}}}, "notes_on_the_results": {"notes_with_values_in_HSE06_unless_they_name_another_method": ["O_As(-1) has more of the host's atoms off their sites than at +1, so its further carriers may be held by the rearranged host as much as by the defect."]}, "run_times": ["search of many r²SCAN relaxations, four at a time, in the small cell, 10 runs (64 atoms): 1,120 to 1,978 s each on 16 vCPUs (AMD EPYC).", "r²SCAN relaxation, in the main cell: 72 s on 32 vCPUs (AMD EPYC).", "r²SCAN relaxation, in the main cell, 29 runs: 7 to 30 s each on one H100.", "HSE06 band edges, in the primitive cell (2 atoms): 15 s on 32 vCPUs (AMD EPYC).", "r²SCAN band edges, in the primitive cell, 2 runs (2 atoms): 6 to 25 s each on 32 vCPUs (AMD EPYC).", "HSE06 relaxation, in the main cell, 11 runs: 16 to 53 s each on one H100.", "r²SCAN single point, in the main cell on 2×2×2 k-points: 273 s on 32 vCPUs (AMD EPYC).", "r²SCAN single point, in the main cell on 2×2×2 k-points, 13 runs: 10 to 20 s each on one H100.", "r²SCAN single point, in the main cell, 5 runs: 5 to 8 s each on one H100.", "r²SCAN relaxation, in the large cell, 3 runs: 14 to 17 s each on one H100."]}